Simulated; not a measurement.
{"formula": "YMgCo", "space_group": "C2/m", "property": "plasma frequency and Fermi velocity", "method": {"name": "r²SCAN", "program": "The DFT code and BoltzTraP2 26.3.1", "known_error": "In our tests on 28 metals, its plasma frequencies missed the measured ones by 13% in the median and were mostly too high, most of all in the magnets Fe and FeSn, at 1.7 and 2.6 times the measured."}, "notes": ["BoltzTraP2 interpolated the bands from 4654 irreducible k-points. The sums over the Fermi surface are at 300 K, without spin–orbit coupling. The plasma frequency is Drude's, unscreened. All electrons are taken to have one mean free path λ, which isn't calculated. Correlations that make electrons heavier are left out.", "These are the figures of the magnetic order that is given, and can change much with that order.", "The remaining notes are on the crystal's structure and ground state.", "r²SCAN puts the magnetic metals Cr, Fe and Co too low in energy beside many of their compounds, so one that has been made can seem unstable, most of all where that element is among its competing phases.", "r²SCAN can give a metal moments that are too large, or that the real one lacks, and can choose the wrong order."], "structure": {"cell": {"a": 13.108, "b": 3.833, "c": 5.314, "beta": 101.63}, "sites": [["Y", "4i", 0.1404, 0, 0.3302], ["Mg", "4i", 0.4194, 0, 0.2071], ["Co", "4i", 0.2351, 0, 0.892]], "relaxed_in": "r²SCAN", "starting_structure": "a calculated one from the Alexandria database"}, "values": {"plasma_frequency_eV": 1.79, "rms_fermi_velocity_1e5_m_per_s": 2.16, "resistivity_times_mean_free_path_1e-16_ohm_m2": 37.1, "lowest_plasma_frequency_eV": 1.55, "highest_plasma_frequency_eV": 2.08, "resistivity_times_mean_free_path_along_best_axis_1e-16_ohm_m2": 29.5, "resistivity_times_mean_free_path_along_worst_axis_1e-16_ohm_m2": 45.8}, "ground_state": {"method": "r²SCAN", "program": "dft", "energy_above_hull_meV_per_atom": 70, "magnetic_order": "antiferromagnetic"}, "notes_on_the_results": {"notes": ["The plasma frequency is 2.08 eV at 3° from c, 1.70 along b and 1.55 at 3° from the normal to the bc plane, with a root mean square of 1.79. On their own k-mesh, these sums have 0.57 states per eV and atom at the Fermi level.", "The resistivity times λ is 29.5 × 10⁻¹⁶ Ω m² along c, 39.7 along b and 45.8 normal to the bc plane, with a harmonic mean of 37.1.", "The remaining notes are on the crystal's structure and ground state.", "Another structure of this formula, one from Alexandria in space group Cmcm, lies 55 meV per atom below the crystal."]}, "run_times": {"this_property": ["r²SCAN single point with band energies, 18 runs (12 atoms, 400 k-points, spin-polarised): from 24 s (bands at 85 k-points) to 2.8 min (bands at 554 k-points) on 16 vCPUs, summing to 29 min.", "BoltzTraP2, band interpolation and Boltzmann transport, 4 runs (12 atoms, 16 bands): from 5 s (85 irreducible k-points) to 16 s (1,662 irreducible k-points) on 4 vCPUs (AMD EPYC), summing to 32 s.", "BoltzTraP2, band interpolation and Boltzmann transport (12 atoms, 16 bands, 4,654 irreducible k-points): 59 s on 32 vCPUs (Intel Xeon).", "Together these used 8.4 vCPU-hours."]}}